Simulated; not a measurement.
{"formula": "CsBaPS4", "space_group": "Pnma", "property": "Seebeck coefficient against doping and temperature", "of": {"carriers": "electrons"}, "method": {"name": "Boltzmann equation at a constant relaxation time, on HSE06's bands with spin–orbit coupling, as our own script fitted them to its levels and r²SCAN's", "program": "The DFT code and BoltzTraP2 26.3.1", "known_error": "In our only tests with gaps over 1 eV in r²SCAN, on three oxides and TiCoSb, whose gaps reach 2.2 eV, it fell short of all 14 measured coefficients, typically by a third. Our checks add no k-points between the lines that a note describes, so a value can occasionally be off by several times what they show, above all where many bands cross near an edge, as in a supercell."}, "notes": ["Each mass is that of one parabolic band with as many electrons and the same conductivity or Seebeck coefficient.", "The values without an axis are for grains of all orientations side by side.", "While one sign of carrier conducts, the coefficient depends on how the relaxation time changes with energy, and not on its length. The second set of values has scattering in proportion to the density of states, which in doped crystals missed measurements by more, nearly always falling short, and sometimes had the wrong sign.", "The highest power factor is sought among the dopings of 10¹⁷ to 10²¹ per cm³ that give the coefficient the carriers' own sign, and leave the Fermi level within 0.5 eV of the gap.", "Doping only moves the Fermi level in the static crystal's bands, which is crude at 10²¹ per cm³. Phonon drag and polarons are left out, and whether the crystal can be so doped or so heated isn't calculated.", "The remaining notes are on the crystal's structure and ground state.", "The gap in r²SCAN+rVV10 is typically 20 to 30% too narrow, by our tests."], "values": {"net_doping_per_cm3": [1e+18, 1e+19, 1e+20, 1e+21], "seebeck_coefficient_microvolt_per_K": {"300 K": [-436, -242, -88, -21], "600 K": [-530, -334, -155, -47], "900 K": [-588, -390, -203, -70]}, "seebeck_coefficient_with_scattering_by_density_of_states_microvolt_per_K": {"300 K": [-388, -197, -52, 17], "600 K": [-474, -278, -104, 17], "900 K": [-525, -328, -142, 6]}, "seebeck_coefficient_by_axis_microvolt_per_K": {"a": {"300 K": [-436, -243, -86, null], "600 K": [-527, -330, -150, null], "900 K": [-578, -380, -191, null]}, "b": {"300 K": [-436, -243, -90, -40], "600 K": [-535, -339, -162, -77], "900 K": [-602, -405, -221, -103]}, "c": {"300 K": [-434, -241, -86, 2], "600 K": [-526, -330, -150, -11], "900 K": [-577, -380, -190, -27]}}, "conductivity_over_relaxation_time_1e18_per_ohm_m_s": {"300 K": [0.043, 0.42, 3.9, 26], "600 K": [0.04, 0.39, 3.7, 25], "900 K": [0.036, 0.36, 3.4, 23]}, "conductivity_over_relaxation_time_by_axis_1e18_per_ohm_m_s": {"a": {"300 K": [0.033, 0.33, 3.0, null], "600 K": [0.03, 0.3, 2.8, null], "900 K": [0.027, 0.27, 2.5, null]}, "b": {"300 K": [0.049, 0.48, 4.5, 39], "600 K": [0.046, 0.46, 4.4, 39], "900 K": [0.044, 0.44, 4.3, 38]}, "c": {"300 K": [0.047, 0.46, 4.2, 21], "600 K": [0.042, 0.42, 3.9, 20], "900 K": [0.038, 0.37, 3.5, 18]}}, "fermi_level_above_the_conduction_band_bottom_eV": {"300 K": [-0.06, 0.0, 0.11, 0.43], "600 K": [-0.19, -0.07, 0.09, 0.41], "900 K": [-0.34, -0.16, 0.05, 0.39]}, "conductivity_mass_in_electron_masses": {"300 K": [0.66, 0.66, 0.72, 1.1], "600 K": [0.71, 0.72, 0.76, 1.1], "900 K": [0.78, 0.79, 0.82, 1.2]}, "seebeck_mass_in_electron_masses": {"300 K": [0.64, 0.64, 0.66, 0.69], "600 K": [0.66, 0.66, 0.69, 0.8], "900 K": [0.69, 0.69, 0.71, 0.8]}, "highest_power_factor_over_relaxation_time_1e10_W_per_m_K2_s": {"300 K": 3.2, "600 K": 9.0, "900 K": 15}, "doping_at_that_power_factor_per_cm3": {"300 K": 4e+19, "600 K": 1e+20, "900 K": 2e+20}, "seebeck_coefficient_at_that_power_factor_microvolt_per_K": {"300 K": -135, "600 K": -135, "900 K": -144}, "gap_of_these_bands_eV": 3.39}, "structure": {"cell": {"a": 11.618, "b": 6.809, "c": 10.032}, "sites": [["Cs", "4c", 0.0692, 0.25, 0.1387], ["Ba", "4c", 0.1515, 0.25, 0.5979], ["P", "4c", 0.3226, 0.25, 0.8834], ["S", "4c", 0.4104, 0.25, 0.0603], ["S", "4c", 0.4296, 0.25, 0.7212], ["S", "8d", 0.2226, 0.0041, 0.8704]], "relaxed_in": "r²SCAN+rVV10", "starting_structure": "a calculated one from the Materials Project"}, "ground_state": {"method": "r²SCAN+rVV10", "program": "dft", "energy_above_hull_meV_per_atom": 0, "magnetic_order": "none"}, "notes_on_the_results": {"notes": ["The bands are r²SCAN's, corrected by a fit to HSE06's own levels at 35 k-points. Near the edges the fit misses a point that is left out of it by about 1 meV, on average.", "The bands have a gap of 3.39 eV, against a gap of 2.69 eV in r²SCAN with spin–orbit coupling.", "Within 0.3 eV of their bottom, the conduction bands have minima at Γ (one valley).", "The sums count the calculated bands' states within 1.2 eV of the band edges, with BoltzTraP2's limit on the Fermi function's argument (fd._FD_XMAX) set to 60. For the second set, our script finds the mean squared velocity at each energy in bins of 0.005 meV, on up to eight randomly shifted k-meshes.", "BoltzTraP2 interpolated the bands from 104 k-points that symmetry leaves distinct, and misses further points near the edges by about 1 meV. The crystal's lattice planes lie up to 11.6 Å apart, so each k-point near a band edge was put on a line of 12 across the zone, at right angles to those planes. As a check, the sums were repeated with lines of half as many, and with a Fourier series that is smoother from one line to the next, each time with other random shifts. That changes the given tables of Seebeck coefficients and conductivities by 4% or less, with a coefficient's size taken as at least 86 μV/K and at most 500. Any that it changes by over 5%, or doesn't give, is null, as is an axis's coefficient wherever its conductivity is. So is any mass or power factor that rests on one, or itself changes by over 10%, or whose best doping isn't settled."]}, "run_times": {"this_property": ["r²SCAN single point (28 atoms, 12 k-points): 29 s on 4 vCPUs (AMD EPYC).", "r²SCAN single point (28 atoms, 54 k-points): 14 s on 16 vCPUs (AMD EPYC).", "r²SCAN single point with band energies, 3 runs (28 atoms, 12 k-points): from 9 s (bands at 7 k-points) to 23 s (bands at 48 k-points) on 16 vCPUs (AMD EPYC), summing to 44 s.", "r²SCAN+SOC single point with band energies, 4 runs (28 atoms, 12 k-points): from 13 s (bands at 4 k-points) to 71 s (bands at 41 k-points) on 16 vCPUs, summing to 2.5 min.", "Gaussian-process model of a hybrid's correction to the bands, 3 runs: 1 to 2 s each on 4 vCPUs, summing to 5 s.", "HSE06+SOC single point with band energies, 5 runs (28 atoms, 8 k-points, bands at 6 k-points, light settings): 3.8 to 5.3 min each on 32 vCPUs (Intel Xeon), summing to 22 min.", "r²SCAN+SOC single point with band energies (28 atoms, 12 k-points, bands at 69 k-points): 6.7 min on 16 vCPUs (Intel Xeon).", "BoltzTraP2, band interpolation and Boltzmann transport, 3 runs (28 atoms, 22 bands): from 14 s to 16 s (both of those: 104 irreducible k-points) on 4 vCPUs (AMD EPYC), summing to 46 s.", "BoltzTraP2, band interpolation and search for valleys (28 atoms, 22 bands, 41 irreducible k-points): 3 s on 4 vCPUs (AMD EPYC).", "Together these used 14 vCPU-hours."]}}